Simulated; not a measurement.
{"formula": "RbC4N5", "space_group": "P2_1/c", "property": "band gap", "method": {"name": "HSE06, without phonons or spin–orbit coupling, but for the values that name the coupling", "program": "dft"}, "notes": ["Coordinates of k are in the reciprocal axes of the conventional cell."], "values": {"band_gap_eV": 4.99, "gap_type": "direct", "valence_top_at": "Γ", "conduction_bottom_at": "Γ", "least_direct_gap_eV": 4.99, "band_gap_with_spin_orbit_eV": 4.99}, "structure": {"cell": {"a": 9.424, "b": 10.64, "c": 7.069, "beta": 102.88}, "sites": [["Rb", "4e", 0.1806, 0.1486, 0.4316], ["C", "4e", 0.1922, 0.5445, 0.4852], ["C", "4e", 0.1938, 0.6764, 0.4755], ["C", "4e", 0.3075, 0.7396, 0.0478], ["C", "4e", 0.4516, 0.7367, 0.6467], ["N", "4e", 0.0765, 0.7458, 0.3923], ["N", "4e", 0.1169, 0.6346, 0.9139], ["N", "4e", 0.192, 0.064, 0.9955], ["N", "4e", 0.2548, 0.6224, 0.0066], ["N", "4e", 0.4297, 0.2182, 0.7711]], "relaxed_in": "r²SCAN", "starting_structure": "a measured one from the Crystallography Open Database"}, "ground_state": {"method": "r²SCAN", "program": "dft", "energy_above_hull_meV_per_atom": 294, "band_gap_eV": 4.15, "magnetic_order": "none"}, "notes_on_the_results": {"notes": ["The conduction bands are as low at the zone-boundary point k = (0.5, 0, 0), to within 0.01 eV.", "Spin–orbit coupling doesn't change the gap in r²SCAN on this structure, and so is taken not to change HSE06's."], "on_the_method": {"known_error": "In our tests on crystals other than halides to which it gave 4 to 6 eV, HSE06 missed 14 measured band gaps by 0.4 eV on average, nearly always too narrow, and 28 edges of absorption by as much, either way."}}, "run_times": {"this_property": ["HSE06 single point with band energies (40 atoms, 12 k-points, bands at 6 k-points): 32 s on 32 vCPUs (AMD EPYC).", "r²SCAN+SOC single point with band energies (40 atoms, 20 k-points, with a search for the band edges over many further k-points): 34 s on 16 vCPUs (AMD EPYC).", "Together these used 26 vCPU-minutes.", "Of these, the runs added for a study of the band edges with spin–orbit coupling (methods run: r²SCAN+SOC) used 9.1 vCPU-minutes.", "A calculation may also rest on runs that weren't added for it."]}}